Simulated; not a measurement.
{"fragment": "CH3O", "formula": "CH3O", "covered_by": "C6H6*, 3 in the cell, or 1.7 a nm²", "abbreviations": {"C6H6": "benzene, C6H6"}, "face": "Mo(110)", "about": "Part of a network of reactions for the thermal atomic layer deposition of Mo on itself. The slab was cut from the crystal at rev-vdW-DF2's lattice (a = 3.149 Å), and is 6.7 Å thick, with its lowest 50% of atoms held. In rev-vdW-DF2's tests of this slab with Cl, CO and an adatom, a finer k-mesh than the energies' moved an energy of adsorption by up to 0.03 eV (1.5%), a wider cell (where the site was the same) by 0.02 eV (0.8%), and more held layers by 0.02 eV (0.9%), where the percentages are of those energies' mean size. ", "method": "Plane-wave PAW DFT in our DFT code. rev-vdW-DF2 made the structures and vibrations, from starts that learned potentials proposed, and r²SCAN+rVV10, optB88-vdW and RPBE are single points on those structures. optB88-vdW is close kin to rev-vdW-DF2, so their agreement shows little. RPBE has no dispersion, so it binds large fragments too weakly, to the slab and to each other. A star marks what is adsorbed. Energies are electronic, with no zero-point energy unless they say so. PET-MAD ran with D3 dispersion. The slab is Mo100, with its lowest 50 atoms held, in a cell of 1.75 nm² by 22.5 Å, with a dipole correction. Its k-mesh is 2×2 shifted for structures and 3×3 for energies, which are extrapolated from a Gaussian smearing of 0.2 eV. Each energy had a search for lower electronic states. rev-vdW-DF2's also tested for a magnet, and the other methods have spin only where it found one. In a bond or a structure the slab's atoms are marked (s) and the layer's (l), and z is from the slab's highest atom under the layer alone. Atoms count as bonded within 1.22 times the sum of their covalent radii plus 0.1 Å, and hollows of different stacking aren't told apart. Wavenumbers are with the slab held still, so by the reduced mass the stretch of a bond to one of its atoms is too low, by up to about half where that atom is much the lighter. The layer is held still too, so the stretch of a heavy atom's bond to one of its light atoms can be several times too low. The layer's copies are spectators, and whatever the equation names is added to them. Every structure has that same count, which stay whole on the slab but are arranged anew, and its energy is taken against the layer alone, as its own search arranged it, which needn't be the lowest way. What is added can squeeze the spectators into the rest of a small cell, which can cost more than on a wide face at this coverage. Only a metal atom that is added, bare or in a complex, may bond to spectators, and not if one of its ligands is their like. Any other bond to one counts as another species, and so as another step. Whether such a layer would form, or last at a process's temperature, isn't tested here.", "the_layer_alone_in_rev-vdW-DF2": {"copies_by_their_bonds": {"C to 1 Mo (×3); C to 2 Mo (×2); C to 3 Mo": 3}}, "known_errors": ["Against 9 binding energies of H, O and small molecules on Ru, Rh and Ir, derived from measurements, the mean absolute error was 0.33 eV (29% of the mean size) in rev-vdW-DF2, 0.49 (43%) in r²SCAN+rVV10, 0.33 (29%) in optB88-vdW and 0.29 (25%) in RPBE. In rev-vdW-DF2, all of them were too strong. RPBE's error is mostly that of NH₃ and two alkanes, which it binds too weakly or not at all. In rev-vdW-DF2, 7 differences between them of over 0.2 eV (0.61 on average) were 25% off, and 100% had the right sign. So rev-vdW-DF2 missed our pass mark (0.2 eV and 25%, with differences under 50% off and 85% right in sign). Trends between faces are barely tested. No measured case had a halogen, a precursor or a large ligand, or was on Mo or a compound.", "That check is of clean faces. Among spectators only two values were checked, water's binding among O on Ru and CO's barrier to burning among O on Rh (with 0.44 of a layer, against the measured 0.5), and the mean absolute error was 0.18 eV (20% of the mean size) in rev-vdW-DF2, 0.33 (37%) in r²SCAN+rVV10, 0.18 (21%) in optB88-vdW and 0.27 (30%) in RPBE. These are too few for a pass.", "A lower arrangement may exist. A fragment that is no step's reactant has seldom had such a start.", "Of 161 random states and tops on covered faces, a search twice as long from another seed found one lower by over 0.1 eV for 29 (18%), by 1.12 eV at most, and only a higher one for 25. It found one for 1 of the 2 that had none.", "In 14 random cases with no spin in the narrower cells, VASP's r²SCAN+rVV10 gave the saddles' heights over their two ends within 0.008 eV of this program's on average (1.0% of their mean size), and 0.04 eV at worst."], "search": "The learned potential PET-MAD relaxed 73 starts, and then 32 changes to the lowest. Some were set aside, as a spectator broke up (3 starts); it bonded to a spectator (2 starts); it broke up (1 start). Another learned potential relaxed the lowest again. DFT relaxed 4 of the proposed structures.", "reaction": "CH4(g) + H2O(g) → CH3O* + 1.5 H2(g)", "its_energy_eV": {"covered": {"rev-vdW-DF2": -0.4, "r²SCAN+rVV10": -0.42, "optB88-vdW": -0.51, "RPBE": 0.6, "range": "1.11 eV, 230% of their mean size (0.11 eV without RPBE)", "signs": "differ, but only by RPBE's"}, "clean": {"rev-vdW-DF2": -0.54, "r²SCAN+rVV10": -0.57, "optB88-vdW": -0.63, "RPBE": 0.31}}, "rise_from_the_clean_face_eV": {"rev-vdW-DF2": 0.13, "r²SCAN+rVV10": 0.14, "optB88-vdW": 0.12, "RPBE": 0.29, "range": "0.17 eV, 100% of their mean size (0.02 eV without RPBE)", "signs": "agree"}, "in_rev-vdW-DF2": {"bonded": "O to 3 Mo", "bonded_on_the_clean_face": "O to 3 Mo", "bonds_to_the_slab_Å": {"O5–Mo(s)": [2.13, 2.22, 2.26]}, "own_bonds_Å": {"C1–H2": 1.1, "C1–H3": 1.1, "C1–H4": 1.1, "C1–O5": 1.44}, "bader_charge_e": -0.64, "bader_charges_e": {"C1": 0.47, "H2": 0.02, "H3": 0.01, "H4": 0.02, "O5": -1.16}, "work_function_eV": {"the_layer_alone": 3.73, "with_it": 3.59}, "wavenumbers_cm-1": "108 128 169 274 297 344 977 1124 1127 1398 1425 1433 2908 2988 2991", "to_the_nearest_spectators_Å": ["H3–H(l) 2.33", "H3–H(l) 3.55", "H2–H(l) 3.78"], "structure_Å": "C1 0.00 0.00 2.75; H2 -0.79 0.64 3.17; H3 0.99 0.31 3.13; H4 -0.19 -1.05 3.02; O5 -0.02 0.12 1.32; Mo(s) -1.53 -0.69 -0.09; Mo(s) 0.22 1.85 -0.13; Mo(s) 1.26 -0.76 -0.13; H(l) 1.30 2.53 2.52; H(l) 4.14 -0.97 2.12; H(l) -3.07 3.60 2.58"}, "notes": ["Some of the clean face's values are from a cell of another width."], "run_times": ["a search for a fragment's layers with the learned potential PET-MAD (172 atoms): 2,164 s on 16 vCPUs (Intel Xeon).", "anneals by molecular dynamics, and relaxations with a learned potential, and not DFT (136 atoms): 90 s on one shared H100.", "relaxations with a learned potential, and not DFT, 2 runs (136 to 141 atoms): 2 s each on one shared H100.", "rev-vdW-DF2 relaxation of a slab in our DFT code, 8 runs (136 to 141 atoms): 186 to 506 s each on 16 vCPUs (AMD EPYC).", "rev-vdW-DF2 single point on a slab in our DFT code, with a search for lower electronic states, 4 runs (136 to 141 atoms): 117 to 1,660 s each on 16 vCPUs (AMD EPYC, Intel Xeon).", "a search for a fragment's poses with the learned potential PET-MAD (105 atoms): 415 s on 16 vCPUs (Intel Xeon).", "a search for a fragment's poses among spectators with the learned potential PET-MAD (141 atoms): 428 s on 16 vCPUs (AMD EPYC).", "r²SCAN+rVV10 single point on a slab in our DFT code, with a search for lower electronic states, 2 runs (136 to 141 atoms): 258 to 978 s each on 16 vCPUs (AMD EPYC, Intel Xeon).", "optB88-vdW single point on a slab in our DFT code, with a search for lower electronic states, 2 runs (136 to 141 atoms): 295 to 413 s each on 16 vCPUs (Intel Xeon).", "RPBE single point on a slab in our DFT code, with a search for lower electronic states, 2 runs (136 to 141 atoms): 90 to 91 s each on 16 vCPUs (AMD EPYC, Intel Xeon).", "rev-vdW-DF2 force constants of an adsorbate by finite differences in our DFT code (141 atoms): 1,364 s on 16 vCPUs (Intel Xeon)."]}